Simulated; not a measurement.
{"formula": "CaSeO4·2H2O", "space_group": "C2/c", "property": "Bader charges", "method": {"name": "r²SCAN+rVV10, with Bader's analysis of the density", "program": "our DFT code", "known_error": "In our tests on over 100 crystals, our DFT code's and VASP's mean charges of an element differed by 0.01 e in the median, and by about 0.3 e at most, in perchlorates, where our DFT code's match a calculation with all the electrons."}, "notes": ["Sites are numbered by element in the order of the structure's list, and are given only where an element's atoms differ by 0.05 e or more.", "A Bader charge is not an oxidation state: in a salt it's usually smaller, and in an alloy it also counts how the atoms share the space.", "Our own script averages the atoms' charges, and gives any maximum of the density on a bond between two like atoms of a non-metal or metalloid to those atoms.", "The remaining notes are on the crystal's structure and ground state.", "The gap in r²SCAN+rVV10 is typically 20 to 30% too narrow, by our tests."], "structure": {"cell": {"a": 6.472, "b": 15.383, "c": 5.78, "beta": 116.8}, "sites": [["Ca", "4e", 0, 0.1678, 0.25], ["H", "8f", 0.2447, 0.0038, 0.574], ["H", "8f", 0.2443, 0.4154, 0.2575], ["Se", "4e", 0, 0.6707, 0.25], ["O", "8f", 0.1, 0.2691, 0.5884], ["O", "8f", 0.2227, 0.0666, 0.567], ["O", "8f", 0.2253, 0.3882, 0.9417]], "relaxed_in": "r²SCAN+rVV10", "starting_structure": "a calculated one from the Materials Project"}, "values": {"mean_charges_e": {"Ca": 1.68, "H": 0.63, "Se": 2.98, "O": -1.2}, "charges_of_unlike_sites_e": {"O1": -1.17, "O2": -1.27, "O3": -1.15}, "mean_basin_volumes_Å3": {"Ca": 11.6, "H": 1.8, "Se": 8.1, "O": 16.9}}, "ground_state": {"method": "r²SCAN+rVV10", "program": "our DFT code", "energy_above_hull_meV_per_atom": 3, "magnetic_order": "none"}, "run_times": {"this_property": ["Our DFT code, r²SCAN+rVV10 single point with Bader charges (24 atoms, 168 k-points): 15 s on 16 vCPUs (AMD EPYC)."]}}